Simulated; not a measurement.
{"material": "ZrO2 with Sc on 12.5% of the cation sites and compensating vacancies on 3.12% of the O sites, stress-free", "series": ["Fluorite oxides with 4 Sc on cation sites and 2 anion vacancies, in a cell of 32 formula units, stress-free: the host changes", "ZrO2 with 4 X on cation sites and 2 anion vacancies, in a cell of 32 formula units, stress-free: the element X changes", "ZrO2 with 2n Sc on cation sites and n anion vacancies, in a cell of 32 formula units, stress-free: the number n changes"], "method": "Plane-wave PAW DFT in our DFT code, with static nuclei, in a neutral periodic cell of 32 formula units, Zr28Sc4O62. Structures were searched with the learned potential PET-MAD, which also proposed the steps, and relaxed on r²SCAN+rVV10's forces at the k-point (¼, ¼, ¼). Values in r²SCAN, PBEsol and LDA are each relaxed again in that functional, on its own lattice, and HSE06's are single points on the r²SCAN+rVV10 structures. Energies, gaps and charges are taken on four k-points that include Γ, after a search for lower electronic states, which also tries spin in the main method, and in the others if the gap is narrow. A gap is between the last filled and the first empty level there, a defect's included. The smooth cutoff is centred at 570 eV, or 510 eV in HSE06. The cell's edges are free and its angles held. The polar phase's long axis is a, its polar and spacer layers alternate along b, and its polar axis is c. Space groups are those of the pure oxides. The starting state was tested for a plateau by relaxing its atoms further, towards 0.001 eV/Å, and then its cell if they moved, and any fall of over 0.5 meV per formula unit was kept. The reversed states and any minimum on a route weren't tested so. The cations are in one fixed quasi-random arrangement. Coordinations are Hoppe's effective ones, with their weighted bond lengths. The dopants' and vacancies' sites aren't searched again in the reversed state, so it can differ in energy. Uniform reversal is a climbing elastic band on which the rows of anions along c are held in step, as is the ions' net shift along a and b. The atoms are otherwise free. A barrier is its top over the starting state. That top wasn't tested for a second unstable direction, so a lower way may lie beside it. The polarisation is half the charge that a reversal moves along c, by Berry phases. Those phases, and the images' and the reversed state's energies, are at (¼, ¼, ¼). The steepest slope is the field along c at which the band's own path would run downhill throughout. Nothing is relaxed in a field, so it only estimates the intrinsic coercive field. Real films switch by nuclei and moving walls, at lower fields. The free path holds no atoms, and its barrier depends on the cell's size. It was searched with PET-MAD, on which its way between the saddles rests. The other methods have only the saddle that is highest in the main one.", "known_errors": ["The checks against measurements give mean differences, for r²SCAN+rVV10 unless another method is named. Our marks were set beforehand. A value's is in brackets, and changes between compositions or stresses have to be within 50% of their size, with 80% going the right way.", "The polarisation by the tetragonal route, against spontaneous ones inferred from Y-doped HfO2 films: 12% off on 3 values (mark 20%). This met our marks.", "That polarisation, against √3 times the remanent one of (111) HfO2 films with Ce, Y or Zr: 2.1 times as large on 5 values (mark 20%); the changes are 46% off; 2 of 2 go the right way. This missed our marks. A remanent value counts only the part of a film that is polar and switches.", "The steepest slope of a uniform reversal's energy against its polarisation, on the route where it's least, against the coercive fields along c of (111) HfO2 films with Ce, Y or Zr: 7.7 times as large on 5 values (mark 50%). This missed our marks. Films switch by nuclei and moving walls.", "Barriers have no measured values. Other dopants weren't checked, nor the effects of vacancies or strain.", "VASP's r²SCAN+rVV10 differs by 4% on 22 barriers (of 74 meV per formula unit on average).", "In undoped crystals, on 24 barriers (of 106 meV per formula unit on average), the differences from the RPA are 5% for r²SCAN+rVV10, 7% for r²SCAN, 5% for PBEsol, 9% for LDA and 12% for HSE06.", "The free path is searched twice, the second time harder, and the lower sound one is kept. ", "Our DFT code warns that the Berry phases' mesh is coarse, but 2×2×4 k-points changed 15 polarisations by 0.3% at most.", "Another quasi-random arrangement of the dopants changed 48 uniform barriers by 11% on average, and 37 meV per formula unit at most."], "doubts": ["Some of these results are doubtful; see the notes after them."], "starting_state": {"r²SCAN+rVV10": {"a_b_c_A": [5.232, 5.064, 5.102], "volume_per_cation_site_A3": 33.79, "by_element": {"Sc": {"coordination": 6.2, "bond_A": 2.136, "bader_charge_e": 2.12}, "Zr": {"coordination": 6.6, "bond_A": 2.139, "bader_charge_e": 2.68}, "O": {"coordination": 3.4, "bond_A": 2.14, "bader_charge_e": -1.35}}, "mean_anion_shifts_from_fluorite_A": {"tetragonal_along_a": 0.306, "polar_along_c": 0.212, "antipolar_along_c": 0.206}}, "gap_eV": {"r²SCAN+rVV10": 4.06, "HSE06": 5.19}}, "uniform_reversal": {"by the tetragonal structure": {"motion": "The threefold oxygens go back through their fluorite sites, and the same layers end polar.", "barrier_meV_per_formula_unit": {"r²SCAN+rVV10": 10.0, "r²SCAN": 11.6, "PBEsol": 10.0, "HSE06": 11.6}, "polarisation_uC_per_cm2": {"r²SCAN+rVV10": 39.4, "r²SCAN": 38.7, "PBEsol": 41.0}, "steepest_slope_as_a_field_there_and_back_MV_per_cm": {"r²SCAN+rVV10": [6.3, 5.2], "r²SCAN": [5.0, 3.9], "PBEsol": [6.0, 5.1]}, "reversed_state's_energy_meV_per_formula_unit": {"r²SCAN+rVV10": 6.1, "r²SCAN": 5.7, "PBEsol": 5.8}, "r²SCAN+rVV10": {"tetragonal_minimum": "yes", "note": "A structure on the way lies below both polar states, so they're only metastable against it.", "anions'_mean_travel_against_the_cations_A": 0.434, "effective_charge_of_an_anion_over_that_travel_e": -1.98, "images": {"charge_switched_uC_per_cm2": [0.0, 4.9, 10.4, 15.6, 23.1, 30.5, 38.1, 46.2, 54.3, 62.9, 68.1, 73.6, 78.9], "energy_meV_per_formula_unit": [0.0, 1.2, 3.9, 5.2, 1.3, -6.6, -11.1, -5.5, 4.8, 9.9, 9.2, 7.4, 6.1], "largest_force_left_eV_per_A": 0.06}}, "top": {"r²SCAN+rVV10": {"a_b_c_A": [5.2, 5.082, 5.095], "volume_per_cation_site_A3": 33.66, "by_element": {"Sc": {"coordination": 6.1, "bond_A": 2.133, "bader_charge_e": 2.12}, "Zr": {"coordination": 6.5, "bond_A": 2.141, "bader_charge_e": 2.69}, "O": {"coordination": 3.4, "bond_A": 2.141, "bader_charge_e": -1.35}}, "mean_anion_shifts_from_fluorite_A": {"tetragonal_along_a": 0.268, "polar_along_c": -0.129, "antipolar_along_c": -0.117}}, "gap_eV": {"r²SCAN+rVV10": 4.22, "HSE06": 5.35}}}, "with the layers changing roles": {"motion": "The spacer layers turn polar as the polar ones turn into spacers. Halfway is the Pbcn structure, or the tetragonal one where the antipolar shift vanishes.", "no_band_to_a_reversed_state": "In r²SCAN+rVV10 the reversed state relaxed to a structure nearer to the tetragonal phase. It ended 0.15 Å rms from the pure tetragonal phase, with 0 atoms over 0.7 Å from its sites, and 7% of the way to the polar phase."}, "across the cation planes": {"motion": "The threefold oxygens go on through a plane of cations, by the Pbcm structure. That moves charge the opposite way to the other two routes.", "barrier_meV_per_formula_unit": {"r²SCAN+rVV10": 166.3, "r²SCAN": 173.3, "PBEsol": 164.5, "HSE06": 191.2}, "polarisation_uC_per_cm2": {"r²SCAN+rVV10": 75.2, "r²SCAN": 75.3, "PBEsol": 74.5}, "steepest_slope_as_a_field_there_and_back_MV_per_cm": {"r²SCAN+rVV10": [17.5, 17.3], "r²SCAN": [18.2, 17.9], "PBEsol": [17.7, 17.4]}, "reversed_state's_energy_meV_per_formula_unit": {"r²SCAN+rVV10": 12.8, "r²SCAN": 12.5, "PBEsol": 12.8}, "r²SCAN+rVV10": {"anions'_mean_travel_against_the_cations_A": 0.818, "effective_charge_of_an_anion_over_that_travel_e": -2.0, "images": {"charge_switched_uC_per_cm2": [0.0, 9.1, 21.0, 36.8, 55.3, 75.9, 96.6, 115.3, 131.0, 141.6, 150.4], "energy_meV_per_formula_unit": [0.0, 5.5, 33.1, 90.3, 143.6, 166.2, 142.8, 83.7, 35.3, 17.1, 12.8], "largest_force_left_eV_per_A": 0.07}}, "top": {"r²SCAN+rVV10": {"a_b_c_A": [5.272, 5.024, 5.032], "volume_per_cation_site_A3": 33.32, "by_element": {"Sc": {"coordination": 5.6, "bond_A": 2.109, "bader_charge_e": 2.11}, "Zr": {"coordination": 6.1, "bond_A": 2.122, "bader_charge_e": 2.67}, "O": {"coordination": 3.1, "bond_A": 2.11, "bader_charge_e": -1.34}}, "mean_anion_shifts_from_fluorite_A": {"tetragonal_along_a": 0.327, "polar_along_c": 0.618, "antipolar_along_c": 0.619}}, "gap_eV": {"r²SCAN+rVV10": 3.51, "HSE06": 4.56}}}}, "easiest_uniform_route": {"r²SCAN+rVV10": "by the tetragonal structure", "r²SCAN": "by the tetragonal structure", "PBEsol": "by the tetragonal structure", "HSE06": "by the tetragonal structure"}, "lowest_free_path_found": {"search": "PET-MAD relaxed 8 paths, towards 2 reversed states. The one that was kept, by its r²SCAN+rVV10 top, began as the route by the tetragonal structure, taken as a moving front. It has 2 high summits in PET-MAD, of which r²SCAN+rVV10 refined 1.", "barrier_meV_per_formula_unit": {"r²SCAN+rVV10": 8.4, "r²SCAN": 10.3, "PBEsol": 8.1, "HSE06": 10.4}, "r²SCAN+rVV10": {"barrier_eV_per_cell": 0.27, "barrier_over_the_lowest_uniform_one": 0.84, "rows_of_oxygen_at_the_top": {"under a fifth of the way": 0, "on their way": 7, "over four fifths of the way": 1}}, "top": {"r²SCAN+rVV10": {"a_b_c_A": [5.197, 5.082, 5.094], "volume_per_cation_site_A3": 33.64, "by_element": {"Sc": {"coordination": 6.1, "bond_A": 2.133, "bader_charge_e": 2.12}, "Zr": {"coordination": 6.5, "bond_A": 2.142, "bader_charge_e": 2.69}, "O": {"coordination": 3.4, "bond_A": 2.142, "bader_charge_e": -1.35}}, "mean_anion_shifts_from_fluorite_A": {"tetragonal_along_a": 0.266, "polar_along_c": -0.122, "antipolar_along_c": -0.113}}, "gap_eV": {"r²SCAN+rVV10": 4.21, "HSE06": 5.35}}}, "changes": {"from": "ZrO2, stress-free", "the barrier to uniform reversal by the tetragonal structure, in meV per formula unit": {"r²SCAN+rVV10": -32.2, "r²SCAN": -29.2, "PBEsol": -31.5, "HSE06": -29.5, "methods_agree_on_the_sign": "yes among these, but there is no value in LDA"}, "the barrier to uniform reversal across the cation planes, in meV per formula unit": {"r²SCAN+rVV10": 37.2, "r²SCAN": 30.9, "PBEsol": 29.7, "HSE06": 27.4, "methods_agree_on_the_sign": "yes among these, but there is no value in LDA"}, "the barrier on the lowest free path found, in meV per formula unit": {"r²SCAN+rVV10": -33.8, "r²SCAN": -30.5, "PBEsol": -33.5, "HSE06": -30.5, "methods_agree_on_the_sign": "yes among these, but there is no value in LDA", "note": "The two paths differ in kind, as only one has its rows in step at its top."}, "the polarisation that reverses by the tetragonal structure, in μC/cm²": {"r²SCAN+rVV10": -14.3, "r²SCAN": -13.0, "PBEsol": -13.5, "methods_agree_on_the_sign": "yes among these, but there is no value in LDA"}, "the polarisation that reverses across the cation planes, in μC/cm²": {"r²SCAN+rVV10": 8.7, "r²SCAN": 7.5, "PBEsol": 8.3, "methods_agree_on_the_sign": "yes among these, but there is no value in LDA"}}, "r²SCAN+rVV10_structure_at_the_top_by_the_tetragonal_structure": {"cell_A": [[10.4, 0.0, 0.0], [0.0, 10.164, 0.0], [0.0, 0.0, 10.19]], "fractional_positions": {"Sc": "0.9815 0.0053 0.0283; 0.2584 0.5181 0.2897; 0.4918 0.5057 0.5173; 0.5136 0.7370 0.7495", "Zr": "0.9907 0.0108 0.5217; 0.0144 0.2483 0.2680; 0.0015 0.2518 0.7707; 0.9896 0.5064 0.0323; 0.9928 0.5053 0.5203; 0.0133 0.7481 0.2736; 0.0129 0.7442 0.7820; 0.2598 0.0048 0.2706; 0.2368 0.9987 0.7538; 0.2315 0.2209 0.0022; 0.2417 0.2547 0.5179; 0.2635 0.5070 0.7778; 0.2396 0.7366 0.0324; 0.2451 0.7408 0.5301; 0.5008 0.0145 0.0300; 0.4913 0.0044 0.5251; 0.5110 0.2483 0.2816; 0.4989 0.2574 0.7625; 0.5129 0.5144 0.0075; 0.5115 0.7402 0.2726; 0.7629 0.0093 0.2779; 0.7535 0.0031 0.7708; 0.7360 0.2501 0.0223; 0.7397 0.2473 0.5281; 0.7592 0.5094 0.2750; 0.7629 0.5134 0.7735; 0.7413 0.7609 0.0177; 0.7444 0.7479 0.5216", "O": "0.1383 0.1069 0.1404; 0.1106 0.1174 0.3889; 0.1359 0.1219 0.6362; 0.0977 0.1096 0.8888; 0.1058 0.3548 0.1125; 0.1621 0.3650 0.3738; 0.0842 0.3604 0.6179; 0.1656 0.3451 0.8570; 0.1393 0.6106 0.1552; 0.1127 0.6231 0.4051; 0.1433 0.6168 0.6538; 0.1137 0.6068 0.9026; 0.0852 0.8521 0.1174; 0.1730 0.8617 0.3757; 0.0930 0.8699 0.6322; 0.1797 0.8448 0.8681; 0.3864 0.1575 0.1395; 0.3591 0.1360 0.3953; 0.3855 0.1296 0.6477; 0.3498 0.0818 0.8975; 0.4086 0.3937 0.3646; 0.3429 0.3797 0.6381; 0.3982 0.3757 0.9039; 0.3916 0.6100 0.1450; 0.3632 0.6484 0.3969; 0.3894 0.6242 0.6442; 0.3690 0.6418 0.8941; 0.3398 0.8938 0.1076; 0.4240 0.9008 0.3625; 0.3508 0.8794 0.6384; 0.6378 0.1158 0.1495; 0.6123 0.1134 0.4028; 0.6354 0.1204 0.6534; 0.5925 0.1443 0.9045; 0.5730 0.3636 0.1260; 0.6699 0.3541 0.3691; 0.5879 0.3607 0.6216; 0.6538 0.3837 0.8804; 0.6479 0.6204 0.1388; 0.6118 0.6112 0.3912; 0.6447 0.6190 0.6424; 0.6196 0.6337 0.8884; 0.5824 0.8568 0.1212; 0.6716 0.8529 0.3644; 0.5954 0.8633 0.6177; 0.6267 0.8893 0.8814; 0.8871 0.1466 0.1447; 0.8622 0.1410 0.3973; 0.8874 0.1376 0.6437; 0.8442 0.1386 0.8910; 0.8335 0.3995 0.1177; 0.9188 0.3997 0.3625; 0.8373 0.3955 0.6224; 0.9136 0.3947 0.8742; 0.8926 0.6426 0.1469; 0.8617 0.6382 0.3957; 0.8974 0.6409 0.6463; 0.8648 0.6367 0.8989; 0.8311 0.9011 0.1228; 0.9205 0.8982 0.3694; 0.8383 0.8978 0.6189; 0.8998 0.8849 0.8748"}}, "notes_on_the_results": {"doubts": ["The cell that is listed as the polar phase is strongly distorted, and lies 25% of the way to the tetragonal phase. The other energies count from it.", "In LDA, the reversed state of the route by the tetragonal structure relaxed to a structure nearer to the tetragonal phase. It ended 0.16 Å rms from the pure tetragonal phase, with 0 atoms over 0.7 Å from its sites, and 11% of the way to the polar phase.", "In r²SCAN+rVV10 the band by the tetragonal structure passes through a structure 11 meV per formula unit below both polar states. The barrier that is given counts from the start, and the climb out of that structure is larger.", "In LDA, the reversed state of the route across the cation planes relaxed to a structure nearer to the tetragonal phase. It ended 0.17 Å rms from the pure tetragonal phase, with 0 atoms over 0.7 Å from its sites, and 12% of the way to the polar phase.", "In LDA no saddle was found near the free path's top, so it has no value there."]}, "run_times": ["tighter r²SCAN+rVV10 relaxations of the phases in our DFT code, 12 runs (94 atoms): 52 to 320 s each on 8 vCPUs (AMD EPYC, Intel Xeon).", "one route's r²SCAN+rVV10 relaxations and elastic bands in our DFT code, with starts and steps from PET-MAD, 3 runs (94 atoms): 393 to 1,040 s each on 4 vCPUs (AMD EPYC).", "a search for paths with PET-MAD, and its r²SCAN+rVV10 saddles in our DFT code (94 atoms): 543 s on 8 vCPUs (AMD EPYC).", "a search for paths with PET-MAD, and its r²SCAN+rVV10 saddles in our DFT code (94 atoms): 669 s on 16 vCPUs (AMD EPYC).", "r²SCAN+rVV10 single points in our DFT code, with a search for lower electronic states and Bader charges (94 atoms): 424 s on 16 vCPUs (AMD EPYC).", "the phases, bands and saddle relaxed again in r²SCAN, in our DFT code, with steps from PET-MAD (94 atoms): 677 s on 8 vCPUs (AMD EPYC).", "tighter r²SCAN relaxations of the phases in our DFT code (94 atoms): 250 s on 8 vCPUs (Intel Xeon).", "r²SCAN single points in our DFT code, with a search for lower electronic states (94 atoms): 162 s on 16 vCPUs (AMD EPYC).", "the phases, bands and saddle relaxed again in PBEsol, in our DFT code, with steps from PET-MAD (94 atoms): 469 s on 8 vCPUs (AMD EPYC).", "tighter PBEsol relaxations of the phases in our DFT code (94 atoms): 122 s on 8 vCPUs (AMD EPYC).", "PBEsol single points in our DFT code, with a search for lower electronic states (94 atoms): 46 s on 16 vCPUs (AMD EPYC).", "the phases, bands and saddle relaxed again in LDA, in our DFT code, with steps from PET-MAD (94 atoms): 351 s on 8 vCPUs (AMD EPYC).", "tighter LDA relaxations of the phases in our DFT code (94 atoms): 152 s on 8 vCPUs (AMD EPYC).", "LDA single points in our DFT code, with a search for lower electronic states (94 atoms): 26 s on 16 vCPUs (AMD EPYC).", "HSE06 single points in our DFT code, with a search for lower electronic states (94 atoms): 48 s on one H200.", "r²SCAN+rVV10 single points in our DFT code, with a search for lower electronic states and Berry phases (94 atoms): 436 s on 16 vCPUs (AMD EPYC).", "r²SCAN single points in our DFT code, with a search for lower electronic states and Berry phases (94 atoms): 413 s on 16 vCPUs (AMD EPYC).", "PBEsol single points in our DFT code, with a search for lower electronic states and Berry phases (94 atoms): 103 s on 16 vCPUs (AMD EPYC).", "r²SCAN+rVV10 single points in our DFT code, with a search for lower electronic states, 2 runs (94 atoms): 66 to 69 s each on 16 vCPUs (AMD EPYC)."]}